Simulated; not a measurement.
{"formula": "Ba2Ni3Ge2", "space_group": "Pmma", "property": "electric field gradients and quadrupole couplings", "method": {"name": "r²SCAN", "program": "our DFT code", "known_error": "In our tests on 74 crystals, 83 quadrupole couplings of various elements lay typically 10% from the measured ones, and within 25% four times in five, though small ones can be far off."}, "notes": ["The gradients are for atoms at rest. Vzz is the tensor's principal value of largest size. A coupling is the size of eQVzz/h, for the isotope's tabulated quadrupole moment Q (Stone, IAEA, INDC(NDS)-0833, 2021). A site's number counts its element's sites in the structure's order."], "caution": "Some of these results are doubtful; see the notes after them.", "values": {"sites": {"Ba1": {"Vzz_1e21_V_per_m2": -22.4, "asymmetry": 0.81, "Vzz_axis": "towards a neighbouring Ni", "isotope": "137Ba", "quadrupole_coupling_size_MHz": 128, "highest_NQR_line_MHz": 70.6}, "Ba2": {"Vzz_1e21_V_per_m2": 12.1, "asymmetry": 0.04, "Vzz_axis": "along b", "isotope": "137Ba", "quadrupole_coupling_size_MHz": 68.8, "highest_NQR_line_MHz": 34.4}, "Ni1": {"Vzz_1e21_V_per_m2": -1.42, "asymmetry": 0.16, "isotope": "61Ni", "quadrupole_coupling_size_MHz": 5.56, "highest_NQR_line_MHz": 2.79}, "Ni2": {"Vzz_1e21_V_per_m2": -3.72, "asymmetry": 0.84, "isotope": "61Ni", "quadrupole_coupling_size_MHz": 14.6, "highest_NQR_line_MHz": 8.09}, "Ge1": {"Vzz_1e21_V_per_m2": -10.7, "asymmetry": 0.63, "isotope": "73Ge", "quadrupole_coupling_size_MHz": 50.6, "highest_NQR_line_MHz": 8.15}, "Ge2": {"Vzz_1e21_V_per_m2": 7.78, "asymmetry": 0.42, "isotope": "73Ge", "quadrupole_coupling_size_MHz": 36.9, "highest_NQR_line_MHz": 6.06}}}, "structure": {"cell": {"a": 9.355, "b": 4.096, "c": 7.791}, "sites": [["Ba", "2a", 0, 0, 0], ["Ba", "2f", 0.25, 0.5, 0.308], ["Ni", "2e", 0.25, 0, 0.658], ["Ni", "4j", 0.0776, 0.5, 0.6305], ["Ge", "2c", 0, 0, 0.5], ["Ge", "2f", 0.25, 0.5, 0.8425]], "relaxed_in": "r²SCAN", "starting_structure": "a guess, made by putting other elements into another crystal's structure, and relaxing or resizing it with learned potentials"}, "ground_state": {"method": "r²SCAN", "program": "our DFT code", "energy_above_hull_meV_per_atom": 93, "magnetic_order": "none"}, "notes_on_the_results": {"notes": ["The gradient at Ni1 and Ni2 is less sure than the known error says. In our repeats of gradients over 0.3 × 10²¹ V/m² that passed our other checks, our DFT code's and VASP's sizes differed by over a quarter at 17 of 48 sites of Ni and 12 of 44 of Ir, against 4% of all others.", "At Ni1, Ni2, Ge1 and Ge2, a coarser mesh of k-points may change the gradient by up to a quarter, or by 0.04 × 10²¹ V/m² where it is small.", "Where the asymmetry is near 1, Vzz's sign and axis say little."]}, "run_times": {"this_property": ["Our DFT code, r²SCAN single point with electric field gradients, 2 runs (14 atoms): 19 s (600 k-points) and 25 s (288 k-points) on 16 vCPUs."]}}